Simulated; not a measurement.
{"material": "amorphous Lu₀.₉Si₀.₁O₁.₅₅ on 4H-SiC", "family": "amorphous insulators on GaN and silicon carbide", "design": {"channel": "4H-SiC", "host": "Lu", "guest": "Si", "share": 0.1, "nitrogen": 0}, "what": "one cell of amorphous Lu₀.₉Si₀.₁O₁.₅₅", "formula": "Lu36O62Si4", "method": "Quenched from the melt with the learned potential PET-MAD, which also gave the vibrations, and relaxed with its cell in r²SCAN (our DFT code). The gap with vibrations is from one snapshot, so its difference from the gap at rest is noisy. A gap is at Γ. It passes over one filled level for every 20 anions, and up to as many empty ones that are spread over fewer than ten atoms. The optical permittivity is from r²SCAN in VASP.", "check_against_measurements": {"summary": "Barriers for holes were compared with 18 photoemission values from three groups, mostly of simple oxides on GaN. A change of insulator within one group's values was 0.63 eV off, against 1.03 eV for predicting no change, but among the metal oxides alone it was hardly better than predicting no change. Barriers for electrons failed the same check (1.6 eV off, no better than no change), and oxynitrides, the interface's own dipole and the other properties are unchecked.", "properties": {"barrier for holes": {"bar": "missed, with an error in a change of 0.63 eV, where 0.5 was allowed and predicting no change gives 1.03", "least_change_taken_as_resolved": "0.65 eV"}}, "failed": {"barrier for electrons": "an error in a change of 1.63 eV, against a bar of 0.50 and 1.60 for predicting no change"}}, "known_limit": "Against 12 measured cases on GaN and SiC, ten of this method's conduction edges were within about 0.8 eV, as often high as low. MgO's was about 3 eV too low, and that of an oxide of Al and Ti 1.5 eV too high. So a change in the barrier for electrons between insulators was no better than predicting none.", "caveats": ["By our own rule, a cell is partly crystallised if its cations' strongest Bragg peak is over half a perfect crystal's. Glassy ones have 0.15 to 0.4 of it, and some lie between.", "The hybrid's gaps of these glasses can miss those of real films by about 2 eV either way. Silica's is 9.9 eV against a measured 8.9 (Afanas'ev and Stesmans, 2000), and MgO's barriers on GaN are 2.3 eV for holes and 0.1 for electrons, against a measured 1.2 and 2.8 (Supardan and colleagues, 2019)."], "quench_ps": 14.1, "partly_crystallised": false, "density_g_cm3": 8.711, "optical_permittivity_zz": 3.549, "gap_ev": {"r2scan": 3.985, "hse06": 5.163, "dielectric_dependent_pbe0": 6.196, "dielectric_dependent_pbe0_with_vibrations": 5.934}, "cations": {"Lu": {"anions_around": 6.25, "median_bond_angstrom": 2.244}, "Si": {"anions_around": 4.0, "median_bond_angstrom": 1.63}}, "largest_force_left_ev_angstrom": 0.036, "structure_from_learned_potential": {"lattice_angstrom": [[11.24, 0.0, 0.0], [0.0, 11.24, 0.0], [0.0, 0.0, 11.24]], "sites_fractional": [["Lu", 0.0412, 0.4524, 0.7798], ["O", 0.6124, 0.4897, 0.131], ["Lu", 0.6357, 0.8963, 0.6089], ["Si", 0.7599, 0.4197, 0.7052], ["Lu", 0.6326, 0.1702, 0.8103], ["O", 0.7655, 0.4705, 0.84], ["O", 0.1474, 0.7486, 0.4667], ["Lu", 0.4597, 0.1507, 0.0904], ["O", 0.5382, 0.7628, 0.2002], ["O", 0.45, 0.4332, 0.635], ["O", 0.3535, 0.5726, 0.1662], ["Lu", 0.3384, 0.7844, 0.1418], ["O", 0.5865, 0.0532, 0.9597], ["O", 0.4745, 0.1867, 0.7014], ["O", 0.315, 0.2351, 0.5566], ["Lu", 0.7543, 0.1007, 0.0818], ["Lu", 0.2495, 0.0418, 0.3006], ["Lu", 0.1436, 0.3066, 0.4958], ["Lu", 0.5071, 0.2891, 0.53], ["Lu", 0.6904, 0.6557, 0.8509], ["O", 0.9512, 0.571, 0.3285], ["Lu", 0.9966, 0.2828, 0.2281], ["O", 0.6988, 0.5166, 0.6183], ["O", 0.6705, 0.977, 0.2048], ["Lu", 0.8167, 0.5688, 0.1992], ["O", 0.1807, 0.4253, 0.6587], ["O", 0.235, 0.993, 0.4922], ["O", 0.3655, 0.3127, 0.1144], ["Si", 0.0866, 0.1483, 0.7481], ["Lu", 0.0495, 0.9701, 0.5204], ["O", 0.0303, 0.9349, 0.3247], ["Lu", 0.6582, 0.3433, 0.2847], ["Lu", 0.7019, 0.8161, 0.1076], ["Lu", 0.0344, 0.7373, 0.3091], ["O", 0.1919, 0.0472, 0.7568], ["Si", 0.5126, 0.9329, 0.9354], ["O", 0.3162, 0.1319, 0.9595], ["Lu", 0.3459, 0.0621, 0.6377], ["Lu", 0.7159, 0.3677, 0.0037], ["O", 0.7075, 0.2889, 0.6791], ["Lu", 0.0186, 0.9913, 0.1174], ["O", 0.5889, 0.7365, 0.7001], ["O", 0.6804, 0.2466, 0.4441], ["Lu", 0.1871, 0.5619, 0.0441], ["O", 0.7063, 0.5312, 0.3511], ["O", 0.8354, 0.3817, 0.1648], ["O", 0.0684, 0.1663, 0.085], ["O", 0.8679, 0.7008, 0.5533], ["Lu", 0.328, 0.8137, 0.4875], ["Lu", 0.2924, 0.3909, 0.2724], ["O", 0.7906, 0.6605, 0.0245], ["O", 0.5164, 0.5844, 0.8814], ["O", 0.5446, 0.3186, 0.9199], ["O", 0.4653, 0.9435, 0.5427], ["O", 0.8365, 0.9332, 0.015], ["Lu", 0.8524, 0.5247, 0.4785], ["O", 0.6781, 0.8908, 0.4317], ["O", 0.4809, 0.3963, 0.3559], ["O", 0.4619, 0.6787, 0.4357], ["Lu", 0.8828, 0.9544, 0.8234], ["Lu", 0.1958, 0.5896, 0.5647], ["O", 0.4238, 0.9252, 0.8189], ["O", 0.3422, 0.682, 0.6474], ["O", 0.0956, 0.707, 0.1336], ["O", 0.0603, 0.1661, 0.6041], ["O", 0.1775, 0.2295, 0.3223], ["O", 0.992, 0.8681, 0.6691], ["O", 0.8662, 0.7401, 0.7979], ["Lu", 0.5202, 0.5885, 0.2801], ["O", 0.9483, 0.3258, 0.424], ["Lu", 0.242, 0.957, 0.9368], ["Lu", 0.8243, 0.9589, 0.3335], ["O", 0.7775, 0.2109, 0.9319], ["Lu", 0.5285, 0.9292, 0.3222], ["O", 0.2058, 0.4727, 0.42], ["Lu", 0.2028, 0.2714, 0.0077], ["O", 0.5979, 0.8161, 0.935], ["O", 0.2849, 0.7412, 0.9573], ["O", 0.8848, 0.1093, 0.2187], ["Lu", 0.4548, 0.4571, 0.0106], ["O", 0.8509, 0.7811, 0.2325], ["O", 0.4243, 0.9305, 0.0491], ["Lu", 0.3347, 0.3382, 0.7452], ["O", 0.1367, 0.4066, 0.1441], ["O", 0.0445, 0.626, 0.6837], ["O", 0.8773, 0.0427, 0.4935], ["O", 0.7166, 0.0066, 0.7368], ["Si", 0.9441, 0.7313, 0.6705], ["O", 0.6305, 0.2334, 0.138], ["O", 0.206, 0.9514, 0.1311], ["Lu", 0.4112, 0.7234, 0.8178], ["O", 0.4279, 0.0906, 0.2704], ["O", 0.1329, 0.2693, 0.8171], ["Lu", 0.9692, 0.7306, 0.9808], ["O", 0.8976, 0.4084, 0.6541], ["O", 0.282, 0.4397, 0.9127], ["O", 0.0371, 0.5627, 0.9308], ["Lu", 0.5235, 0.5969, 0.5893], ["O", 0.0518, 0.901, 0.9407], ["O", 0.3417, 0.8653, 0.3115], ["Lu", 0.8453, 0.2169, 0.5417], ["O", 0.9602, 0.1149, 0.7994]]}, "structure_after_r2scan": {"lattice_angstrom": [[11.087, 0.225, -0.316], [0.225, 11.209, -0.28], [-0.316, -0.28, 11.376]], "sites_fractional": [["Lu", 0.0635, 0.45, 0.7785], ["O", 0.6151, 0.4969, 0.1313], ["Lu", 0.6495, 0.8671, 0.6029], ["Si", 0.7686, 0.4042, 0.714], ["Lu", 0.6298, 0.1606, 0.8032], ["O", 0.765, 0.455, 0.8496], ["O", 0.1408, 0.7584, 0.4739], ["Lu", 0.4586, 0.1426, 0.1011], ["O", 0.5418, 0.7614, 0.199], ["O", 0.4629, 0.4256, 0.6095], ["O", 0.3519, 0.5779, 0.1689], ["Lu", 0.3355, 0.7973, 0.1403], ["O", 0.5799, 0.0497, 0.9522], ["O", 0.463, 0.2036, 0.7003], ["O", 0.3302, 0.1974, 0.4972], ["Lu", 0.7515, 0.0938, 0.0804], ["Lu", 0.2635, 0.059, 0.3286], ["Lu", 0.1618, 0.3085, 0.4949], ["Lu", 0.5071, 0.2722, 0.5092], ["Lu", 0.686, 0.6402, 0.8497], ["O", 0.9514, 0.5821, 0.347], ["Lu", 0.9974, 0.2866, 0.2271], ["O", 0.7126, 0.5103, 0.6327], ["O", 0.6653, 0.9823, 0.1988], ["Lu", 0.8117, 0.5746, 0.2105], ["O", 0.205, 0.4284, 0.6628], ["O", 0.2338, 0.9848, 0.5013], ["O", 0.3686, 0.3153, 0.1146], ["Si", 0.0782, 0.1522, 0.7389], ["Lu", 0.056, 0.946, 0.5292], ["O", 0.0287, 0.9326, 0.3239], ["Lu", 0.6681, 0.3423, 0.2885], ["Lu", 0.697, 0.8138, 0.1047], ["Lu", 0.0349, 0.7407, 0.3046], ["O", 0.1806, 0.0436, 0.7566], ["Si", 0.5052, 0.929, 0.9343], ["O", 0.3106, 0.1286, 0.9682], ["Lu", 0.3433, 0.066, 0.6427], ["Lu", 0.7196, 0.3605, 0.0053], ["O", 0.7096, 0.2766, 0.6806], ["Lu", 0.0276, 0.9974, 0.1245], ["O", 0.5801, 0.723, 0.7071], ["O", 0.6903, 0.243, 0.4391], ["Lu", 0.1829, 0.5681, 0.0435], ["O", 0.7095, 0.5293, 0.3592], ["O", 0.8363, 0.387, 0.1671], ["O", 0.0604, 0.1728, 0.0806], ["O", 0.8106, 0.7202, 0.5662], ["Lu", 0.3377, 0.812, 0.4901], ["Lu", 0.2914, 0.398, 0.2696], ["O", 0.79, 0.6552, 0.0267], ["O", 0.4962, 0.5574, 0.8612], ["O", 0.5402, 0.3246, 0.9098], ["O", 0.4661, 0.936, 0.5682], ["O", 0.8344, 0.9218, 0.017], ["Lu", 0.8629, 0.5227, 0.4912], ["O", 0.6812, 0.9201, 0.4341], ["O", 0.4873, 0.4017, 0.3494], ["O", 0.4926, 0.6962, 0.4395], ["Lu", 0.8843, 0.9639, 0.823], ["Lu", 0.1824, 0.5934, 0.5632], ["O", 0.4061, 0.9215, 0.8222], ["O", 0.341, 0.6743, 0.6348], ["O", 0.0935, 0.7211, 0.1313], ["O", 0.0834, 0.1818, 0.6004], ["O", 0.177, 0.2415, 0.3115], ["O", 0.9828, 0.8553, 0.6762], ["O", 0.8531, 0.739, 0.8012], ["Lu", 0.5236, 0.5942, 0.2823], ["O", 0.9531, 0.3368, 0.4327], ["Lu", 0.2361, 0.9593, 0.9344], ["Lu", 0.8266, 0.9711, 0.3321], ["O", 0.7777, 0.1938, 0.9318], ["Lu", 0.5345, 0.928, 0.3175], ["O", 0.214, 0.4764, 0.4232], ["Lu", 0.1951, 0.2728, 0.0059], ["O", 0.5849, 0.8029, 0.9334], ["O", 0.2852, 0.7451, 0.9555], ["O", 0.8859, 0.1174, 0.2209], ["Lu", 0.4524, 0.4565, 0.025], ["O", 0.8433, 0.7801, 0.2397], ["O", 0.4298, 0.9333, 0.0532], ["Lu", 0.3963, 0.3808, 0.7671], ["O", 0.1321, 0.4184, 0.1404], ["O", 0.0043, 0.609, 0.6479], ["O", 0.8939, 0.0417, 0.4946], ["O", 0.7083, 0.9908, 0.7362], ["Si", 0.9145, 0.7296, 0.6708], ["O", 0.629, 0.2382, 0.1312], ["O", 0.2148, 0.9643, 0.139], ["Lu", 0.4056, 0.7187, 0.8112], ["O", 0.4375, 0.0964, 0.2803], ["O", 0.1055, 0.2673, 0.8282], ["Lu", 0.9577, 0.7415, 0.9814], ["O", 0.907, 0.3866, 0.6711], ["O", 0.2725, 0.4405, 0.9184], ["O", 0.0403, 0.581, 0.9142], ["Lu", 0.5344, 0.587, 0.5799], ["O", 0.0469, 0.9122, 0.9423], ["O", 0.346, 0.8692, 0.3184], ["Lu", 0.8613, 0.2163, 0.5483], ["O", 0.9413, 0.1138, 0.745]]}, "run_times": ["r²SCAN and HSE06 on the channel's crystal in our DFT code (8 atoms): 8 s on 16 vCPUs (Intel Xeon).", "melt, quench and vibrations of the glass with PET-MAD, 6 runs (102 atoms): 2,100 to 2,197 s each on 4 vCPUs (AMD EPYC).", "r²SCAN relaxation of the glass in our DFT code, 6 runs (102 atoms): 210 to 1,377 s each on 16 vCPUs (AMD EPYC, Intel Xeon).", "levels of the glass in our DFT code, once with HSE06 and twice with dielectric-dependent PBE0, 6 runs (102 atoms): 785 to 1,165 s each on 16 vCPUs (AMD EPYC, Intel Xeon).", "melt and quench of the insulator on the channel with PET-MAD, 10 runs (277 atoms): 814 to 1,359 s each on 16 vCPUs (AMD EPYC, Intel Xeon).", "r²SCAN relaxation of the stack in our DFT code, 10 runs (373 atoms): 285 to 1,320 s each on 16 vCPUs (Intel Xeon)."]}